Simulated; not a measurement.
{"formula": "Na2PdO3", "space_group": "C2/m", "property": "band gap under pressure", "method": {"name": "r²SCAN, from cells of slightly less and more volume with the shape and atoms relaxed, at 0 K", "program": "dft", "known_error": "In our tests of r²SCAN on nine mostly stiff crystals without moments, the gap's dE/d ln V was on average 1.0 eV from the measured one and its dE/dP 7 meV per GPa, though a soft crystal's error per GPa can be many times that."}, "notes": ["The remaining notes are on the crystal's structure and ground state.", "In our tests on compounds of Rh, Ir, Pd, Pt or Au with oxygen or a halogen, the gap in r²SCAN was typically 30 to 50% narrower than HSE06's, which may itself be too wide."], "values": {"gap_slope_with_pressure_meV_per_GPa": 22.4, "gap_slope_with_log_volume_eV": -2.36, "least_direct_gap_slope_with_log_volume_eV": -2.5, "hydrostatic_bulk_modulus_GPa": 106}, "structure": {"cell": {"a": 5.374, "b": 9.307, "c": 5.589, "beta": 108.99}, "sites": [["Na", "2a", 0, 0, 0], ["Na", "2d", 0, 0.5, 0.5], ["Na", "4g", 0, 0.3411, 0], ["Pd", "4h", 0, 0.167, 0.5], ["O", "4i", 0.2089, 0, 0.7098], ["O", "8j", 0.2478, 0.1817, 0.2905]], "relaxed_in": "r²SCAN", "starting_structure": "a calculated one from the Open Quantum Materials Database"}, "ground_state": {"method": "r²SCAN", "program": "dft", "energy_above_hull_meV_per_atom": 0, "band_gap_eV": 1.43, "magnetic_order": "none"}, "notes_on_the_results": {"notes": ["With 2% less and more volume (steps of 0.02 in ln V), and the shape and atoms relaxed, the pressure changes by +2.21 and −2.01 GPa, which is a bulk modulus of 106 GPa. Each 1% of volume changes a by 0.28%, b by 0.28% and c by 0.43%, and the angles too.", "The r²SCAN gap changes by +48 meV when squeezed and by −47 meV when stretched, so dE/d ln V is −2.36 eV and dE/dP is 22.4 meV per GPa.", "The least direct gap changes by +50 meV when squeezed and by −49 meV when stretched, so its dE/d ln V is −2.50 eV and its dE/dP is 23.6 meV per GPa."]}, "run_times": {"this_property": ["r²SCAN relaxation in a fixed cell, 7 runs (12 atoms, 288 k-points): from 11 s (2 steps) to 31 s (4 steps) on 16 vCPUs (AMD EPYC), summing to 2.2 min.", "r²SCAN single point with band energies, 3 runs (12 atoms): from 13 s (84 k-points, bands at 75 k-points) to 14 s (80 k-points, bands at 83 k-points) on 4 vCPUs (AMD EPYC), summing to 41 s.", "Together these used 38 vCPU-minutes."]}}